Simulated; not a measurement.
{"formula": "K2Cu2ThS4", "space_group": "C2/m", "property": "lattice thermal conductivity", "of": {"temperature_K": 600}, "method": {"name": "the phonons' Boltzmann equation with three-phonon, four-phonon and isotope scattering, and wave-like tunnelling between branches, on forces from r²SCAN", "program": "The DFT code, phono3py 4.13 and FourPhonon 1.3, with our own scripts for the force constants", "known_error": "In our tests near 300 K, some in PBEsol, crystals that were too anharmonic for this method or had imaginary modes came out at 0.3 to 4 times the measured value."}, "notes": ["An element's sites are numbered in the order in which the structure lists them.", "Wavevectors q are in the reciprocal axes of the conventional cell.", "The vibrations are calculated without spin–orbit coupling, which can shift them with such heavy atoms.", "The remaining notes are on the crystal's structure and ground state.", "r²SCAN puts Cu's and Ag's filled d levels too high, so such a compound's gap is typically 0.6 to 1.1 eV too narrow, and can close."], "caution": "Some of these results are doubtful; see the notes after them.", "structure": {"cell": {"a": 14.533, "b": 4.013, "c": 7.617, "beta": 110.18}, "sites": [["K", "4i", 0.1378, 0, 0.566], ["Cu", "4i", 0.3185, 0, 0.012], ["Th", "2a", 0, 0, 0], ["S", "4i", 0.2028, 0, 0.1728], ["S", "4i", 0.4767, 0, 0.2376]], "relaxed_in": "r²SCAN", "starting_structure": "a measured one from the Crystallography Open Database"}, "values": {"conductivity_W_per_m_K": null}, "ground_state": {"method": "r²SCAN", "program": "dft", "energy_above_hull_meV_per_atom": 1, "magnetic_order": "none"}, "notes_on_the_results": {"notes": ["The conductivity isn't settled, since in displacements as large as thermal motion's at 600 K the cubic forces are 32.3% of the harmonic ones, and we trust force constants of the lattice at rest only up to 30%. The fitted force constants give no imaginary phonon.", "Its phonons' widths are on average 14.4% of their frequencies, where we trust this perturbation theory only up to 8%. The solution itself came to 0.79 W/(m K), as a mean over directions. That and the figures below may be far off, and count as no values. In our tests, crystals that were too anharmonic mostly came out at 0.4 to 0.9 times their measured conductivities, but CuI at 4 times. The force constants were fitted to the forces in 158 randomly displaced supercells, with Born charges found by perturbation theory with r²SCAN.", "By direction, the solution came to 0.83 W/(m K) along a, 1.01 along b and 0.53 along c.", "The heat capacity is 1.76 MJ/(m³ K). In displacements as large as classical thermal motion's, the cubic forces are 32% of the harmonic ones. The strongest bonds set that figure, which says little of a loosely held atom. Over all the modes, most of which carry little heat, the phonons' widths are on average 14.4% of their frequencies. Four-phonon collisions make 26% of the scattering of those that carry the heat.", "Half of the heat is carried by phonons below 41 cm⁻¹, and nine tenths below 84, in a spectrum that reaches 310. Half is carried by free paths of over 7.7 nm, in modes that hold 1.0% of the heat capacity. Half is carried by phonons that are faster than 2.2 km/s, and half by those that live longer than 3.4 ps. These medians follow whichever modes still carry the heat, so more scattering can raise them.", "By frequency, in steps of 20 cm⁻¹ from zero, the shares of the heat are 10, 39, 32, 9, 2, 2 and 2%, with 5% above 140. By branch, counted from the lowest at each wavevector, the first 6 carry 28, 31, 28, 2, 1 and 1%, and the other 21 together 9%.", "These are the 8 modes with the largest shares of the heat on this mesh of 1,050 wavevectors, each with its number of equivalent wavevectors, its frequency, speed and lifetime, and their joint share: branch 3 at q = (1/5, 0, 0), ×2, 23 cm⁻¹, 4.6 km/s, 15 ps, 2.8%; branch 3 at q = (0, 0, 1/7), ×2, 25 cm⁻¹, 3.6 km/s, 17 ps, 2.8%; branch 3 at q = (0, 1/15, 0), ×2, 25 cm⁻¹, 4.5 km/s, 12 ps, 2.7%; branch 2 at q = (1/5, 1/15, 0), ×4, 22 cm⁻¹, 2.9 km/s, 12 ps, 1.9%; branch 2 at q = (1/5, 0, −1/7), ×2, 17 cm⁻¹, 2.5 km/s, 23 ps, 1.8%; branch 2 at q = (0, 1/15, 1/7), ×4, 21 cm⁻¹, 2.4 km/s, 13 ps, 1.5%; branch 3 at q = (1/5, 1/15, 0), ×4, 30 cm⁻¹, 4.0 km/s, 5.0 ps, 1.5%; branch 3 at q = (0, 1/15, 1/7), ×4, 30 cm⁻¹, 3.3 km/s, 6.4 ps, 1.4%. The modes nearest Γ also stand for the longer waves that the mesh misses, so their shares, and those of the lowest frequencies, depend on the mesh. The four-phonon rates are sampled at random, so the lifetime and share of a mode that is scattered mostly that way can be far off.", "It would be 35% higher without four-phonon scattering, the same with one isotope of each element, and 1% lower by relaxation times, which treat every collision as resisting the flow. Tunnelling between modes gives 22% of it, or 0.18 W/(m K), which is left out of the shares of the heat above. Our own correction for the longest sound waves, which phono3py's mesh samples poorly, gives 9% of the conductivity. In grains of 100 nm, whose walls scatter every phonon, it is 0.71 W/(m K), or 90% as much. That includes 0.18 W/(m K) of tunnelling, which was calculated again with the walls' scattering added to the modes' widths. Of the heat in those grains, tunnelling aside, half is carried below 43 cm⁻¹ and nine tenths below 100, and the lowest three branches carry 85%. With tunnelling, the conductivity within such a grain is 0.75 W/(m K) along a, 0.93 along b and 0.45 along c. Tunnelling isn't calculated again for the mean values without four-phonon scattering and with one isotope of each element, but is held at 0.18 W/(m K).", "By the fitted force constants, the lowest optical mode at Γ is 73 cm⁻¹, with 39% of its kinetic energy on Cu, 25% on K, 24% on Th and 12% on S; and the lowest mode of the waves that double the cell, at q = (0, 0, 1/2), is 22 cm⁻¹, moving the atoms mostly along b, with 45% of its kinetic energy on Th, 25% on Cu and 21% on S (11% on S2 and 11% on S1). Under 40 cm⁻¹ the fit can be off by tens of cm⁻¹, and can hide a weak instability. A mode can be low because its atoms are heavy, so these shares needn't show which atom is held most loosely.", "At 600 K its phonons are strongly damped. Heat then also shifts their frequencies, which is left out, and can change the value by a third or more.", "A separate calculation of its harmonic spectrum, by frozen waves, found no imaginary mode at its own wavevectors."]}, "run_times": {"this_property": ["Drawing of randomly displaced supercells: 1 s on 4 vCPUs (Intel Xeon).", "r²SCAN single point, 86 runs: from 9 s (36 atoms, 12 k-points) to 22 s (45 atoms, 18 k-points) on 16 vCPUs (AMD EPYC), summing to 19 min.", "r²SCAN single point, 76 runs: from 17 s (27 atoms, 2×2×2 k-mesh) to 35 s (27 atoms, 16 k-points) on 4 vCPUs, summing to 35 min.", "r²SCAN DFPT permittivity and Born charges with their ground state (9 atoms, 108 k-points, further k-points of its own for the field's response): 34 s on 16 vCPUs (AMD EPYC).", "phono3py and FourPhonon, phonon Boltzmann transport with three-phonon scattering and randomly sampled four-phonon processes, after a fit of force constants to given forces (9 atoms, 1,050 three-phonon q-points): 6.5 min on 16 vCPUs (AMD EPYC).", "Together these used 9.3 vCPU-hours."]}}